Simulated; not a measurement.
{"material": "amorphous SiO₂/largely crystalline HfO₂ with an oxide layer of 75% Al and 25% Nb", "family": "dipole layers between amorphous silica and largely crystalline hafnia", "design": {"dopant": "Nb", "codopant": "Al", "share": 75}, "added_cations_1e14_per_cm2": {"Al": 5.44, "Nb": 1.81}, "method": "Learned potentials made this structure. NEP89 quenched the two films, and PET-MAD relaxed them, and then, with every mass set to 25 u, melted the middle of the stack at 5000 K, held it at 3200 K for 4.5 ps, cooled it to 1400 K in 9 ps and then to 100 K, and relaxed it. r²SCAN at 500 eV (PAW, Γ point, dipole correction) then relaxed it for up to 12 steps, towards 0.12 eV/Å. Atoms tagged 0 stayed where the potentials put them, and those tagged 2 moved as one body. The undoped stacks' and crystalline oxides' values were calculated beforehand in the DFT code, with the same PAW files. A threshold shift is the vacuum step of a blank, which is the same stack with a layer of HfO₂, less this stack's.", "check_against_measurements": "This method missed its check: for six elements, differences between mean shifts were 0.32 V off, where 0.25 was allowed and predicting no change gives 0.44. That supports a large change's direction, and not its size. The other quantities are unchecked. Measured with Al alone, in other stacks: +40 mV for each 10¹⁴/cm² (Suarez-Segovia et al., IEEE Electron Device Letters), and +0.12 V for 0.56 nm of its oxide (Zheng et al., IEEE Transactions on Electron Devices, 2022). No measured shift was compared for Nb.", "limits": "There is no silicon channel, gate metal or fixed charge, and the layer was put at the interface by hand. The potentials have no explicit long-range electrostatics. PET-MAD's energies favour large dipoles more than r²SCAN's do, so it probably exaggerates differences between layers. The slab's free faces can set its gap. The melt's height is fixed by an assumed volume for each oxide, which the added thickness mostly repeats.", "note": "This is one small glass. Its step scatters from glass to glass by 0.6 to 1.2 V, depending on the layer, so only the mean of many is a prediction. A state's shares are as the DFT code divides it among the atoms, and another division would give other shares.", "zero_of_the_shifts": "The blank only adds HfO₂ to HfO₂, which should shift nothing, yet its vacuum step lies 0.26 ± 0.05 V from that of the stack with no layer, for an unknown cause. So the zero of these shifts is unsure by about that much, and those from the blank were mostly more negative than the measured ones.", "threshold_shift_of_all_cells_V": {"mean": 0.291, "standard_error": 0.074, "cells": 128, "mean_from_the_stack_with_no_layer": 0.556}, "r2SCAN": {"vacuum_step_hafnia_less_silica_eV": -2.567, "slab_gap_eV": 2.817, "highest_filled_state_shares": {"O": 0.97, "Si": 0.03, "Hf": 0.0, "Al": 0.0, "Nb": 0.0}, "lowest_empty_state_shares": {"O": 0.31, "Si": 0.01, "Hf": 0.06, "Al": 0.0, "Nb": 0.62}, "threshold_shift_V": 1.229, "largest_force_left_eV_per_angstrom": 0.038, "dopants": {"Al": {"effective_coordination_number": 4.08, "oxygen_bond_angstrom": 1.792, "share_of_its_oxygens_on_Si": 0.61, "share_of_its_oxygens_on_Hf": 0.61}, "Nb": {"effective_coordination_number": 4.99, "oxygen_bond_angstrom": 1.933, "share_of_its_oxygens_on_Si": 0.27, "share_of_its_oxygens_on_Hf": 0.55}}, "Si_O_Si_bridges": 37, "oxygens_on_one_Si": 22, "O_O_bonds": 0}, "structure_from_the_learned_potentials": {"cell_angstrom": [10.5, 10.5, 29.0], "elements": "O Si O O O O Si O O O Si O O O Si O O Si O Si O Si O O O Si O Si Si O Si Si O O O O Si O O O O O Si O O O O O Si Si Si Si O O O O O O O O Si O O Si Si Si O O Si O Si O Hf O O O Hf Hf Hf O O O Hf Hf O O O Hf Hf O O Hf O O O O Hf O O Hf Hf Hf O O O O O O Hf O Hf O O O O O Hf O Hf Hf O Hf O Hf O O O O O O Hf O Hf O O O O O Hf Hf O O O O Al Al Al Al Al Nb O O O Al O O O O O O O O Nb O O O", "tags": "1010111101100101101110101000101111011100001000010010101001000001011011002222222111221221121211111221122211222111212121212121212122112212121112111111111111111111111111", "positions_angstrom": [[7.906, 3.563, 10.04], [9.276, 6.598, 8.847], [10.027, 8.276, 12.752], [2.996, 5.014, 5.13], [10.373, 0.306, 12.372], [2.179, 8.747, 12.988], [9.109, 4.808, 15.723], [10.174, 5.778, 20.238], [1.563, 6.036, 6.861], [8.455, 6.191, 10.154], [0.163, 0.829, 10.883], [9.256, 2.443, 7.415], [2.486, 1.594, 8.855], [10.207, 3.671, 15.878], [8.118, 1.306, 7.304], [1.069, 10.298, 10.015], [6.265, 3.466, 13.711], [5.619, 5.34, 8.401], [3.363, 5.523, 13.311], [2.656, 0.276, 9.846], [10.278, 2.333, 20.266], [3.418, 9.474, 7.384], [9.39, 6.063, 16.73], [8.483, 7.932, 8.329], [3.057, 6.191, 16.049], [4.455, 5.193, 5.833], [5.246, 6.572, 5.471], [1.819, 4.564, 6.198], [0.976, 7.739, 13.238], [4.248, 5.209, 7.491], [9.392, 9.721, 13.048], [0.875, 3.653, 10.367], [1.183, 4.026, 13.597], [10.183, 4.302, 11.259], [0.328, 7.123, 8.794], [1.127, 6.372, 12.384], [3.752, 5.357, 14.867], [2.211, 4.426, 11.017], [0.644, 3.569, 8.702], [4.739, 2.2, 7.547], [10.146, 8.079, 6.42], [4.772, 8.794, 6.808], [7.4, 5.022, 10.516], [6.522, 4.073, 7.882], [7.016, 1.912, 6.27], [3.622, 9.763, 8.987], [6.17, 6.789, 7.929], [6.927, 1.779, 11.538], [5.922, 2.996, 6.791], [5.887, 7.631, 6.556], [7.8, 1.947, 10.15], [8.675, 8.676, 6.903], [9.242, 1.228, 10.254], [8.685, 10.321, 6.952], [3.289, 0.384, 11.304], [0.257, 4.085, 6.095], [2.465, 3.141, 6.719], [7.255, 5.21, 12.086], [2.119, 8.528, 7.237], [7.323, 1.287, 8.718], [10.026, 3.853, 7.548], [3.101, 0.407, 6.651], [5.366, 3.873, 5.531], [7.242, 2.282, 13.073], [0.922, 7.451, 7.3], [2.286, 0.48, 15.558], [4.956, 9.448, 13.174], [9.201, 5.213, 7.948], [2.012, 5.048, 12.515], [5.859, 5.293, 9.985], [3.167, 1.871, 7.399], [7.318, 8.254, 6.066], [9.751, 2.351, 22.34], [8.396, 9.355, 23.801], [3.146, 5.851, 23.81], [8.396, 5.85, 23.802], [9.764, 5.85, 22.333], [7.095, 4.098, 23.44], [9.764, 9.352, 22.332], [5.689, 2.307, 16.461], [2.354, 7.595, 18.091], [7.385, 5.518, 19.318], [1.849, 7.6, 23.44], [7.101, 7.601, 23.432], [5.367, 5.442, 15.071], [8.338, 0.615, 21.85], [5.946, 2.353, 23.868], [6.372, 0.647, 19.895], [6.184, 7.46, 19.68], [3.088, 4.093, 21.859], [10.47, 7.505, 18.51], [1.842, 0.603, 23.448], [0.219, 0.952, 18.203], [4.975, 5.853, 20.299], [8.044, 7.834, 18.855], [7.517, 4.445, 15.789], [0.958, 8.024, 16.634], [0.694, 2.351, 23.87], [5.617, 4.098, 22.056], [9.054, 2.066, 18.508], [1.106, 3.992, 19.488], [4.512, 5.851, 22.338], [0.368, 4.098, 22.057], [5.956, 5.856, 23.86], [6.89, 1.099, 14.147], [6.421, 9.837, 15.789], [3.1, 7.603, 21.856], [5.616, 0.605, 22.056], [4.5, 2.352, 22.347], [5.661, 9.297, 20.282], [1.185, 0.637, 19.934], [1.919, 4.093, 17.583], [5.957, 9.349, 23.862], [9.734, 4.079, 18.461], [5.627, 7.602, 22.044], [5.203, 0.634, 18.349], [7.095, 0.604, 23.439], [8.14, 0.153, 18.999], [4.511, 9.353, 22.34], [7.113, 5.65, 13.913], [3.138, 2.354, 23.828], [1.456, 7.73, 19.947], [8.339, 4.092, 21.851], [3.561, 5.98, 18.049], [0.705, 5.854, 23.864], [5.118, 7.181, 18.109], [3.145, 9.354, 23.812], [2.354, 2.278, 19.441], [0.368, 0.605, 22.057], [3.087, 0.615, 21.861], [1.633, 3.217, 15.768], [4.951, 2.336, 20.246], [1.843, 4.098, 23.446], [8.388, 2.353, 23.819], [2.855, 1.621, 16.627], [0.378, 7.602, 22.047], [0.793, 1.257, 15.448], [8.351, 7.603, 21.846], [4.086, 2.195, 18.135], [6.025, 4.093, 19.906], [2.281, 9.5, 19.878], [0.704, 9.348, 23.863], [3.581, 3.771, 15.254], [4.768, 4.138, 18.284], [5.767, 3.674, 15.408], [9.208, 9.203, 18.706], [9.927, 4.032, 12.963], [9.814, 0.344, 16.031], [6.808, 1.026, 15.962], [6.581, 9.413, 13.948], [8.461, 1.396, 16.604], [7.856, 9.696, 12.518], [2.218, 5.7, 19.692], [3.308, 10.051, 12.822], [9.242, 10.039, 14.611], [1.044, 2.17, 10.989], [9.912, 9.356, 17.036], [10.241, 9.39, 20.195], [2.087, 9.552, 16.202], [9.168, 5.286, 14.124], [0.812, 7.366, 14.821], [8.773, 2.756, 13.194], [9.111, 6.038, 18.682], [7.335, 2.589, 19.425], [6.968, 7.566, 14.12], [3.052, 0.634, 14.192]]}, "structure_after_r2SCAN": {"cell_angstrom": [10.5, 10.5, 29.0], "elements": "O Si O O O O Si O O O Si O O O Si O O Si O Si O Si O O O Si O Si Si O Si Si O O O O Si O O O O O Si O O O O O Si Si Si Si O O O O O O O O Si O O Si Si Si O O Si O Si O Hf O O O Hf Hf Hf O O O Hf Hf O O O Hf Hf O O Hf O O O O Hf O O Hf Hf Hf O O O O O O Hf O Hf O O O O O Hf O Hf Hf O Hf O Hf O O O O O O Hf O Hf O O O O O Hf Hf O O O O Al Al Al Al Al Nb O O O Al O O O O O O O O Nb O O O", "tags": "1010111101100101101110101000101111011100001000010010101001000001011011002222222111221221121211111221122211222111212121212121212122112212121112111111111111111111111111", "positions_angstrom": [[7.954, 3.502, 10.059], [9.276, 6.598, 8.847], [10.205, 7.998, 12.525], [2.996, 5.014, 5.13], [10.382, 0.087, 12.294], [2.291, 8.601, 12.916], [9.279, 4.391, 15.657], [10.433, 5.298, 20.142], [1.563, 6.036, 6.861], [8.466, 6.158, 10.162], [0.156, 0.703, 10.838], [9.256, 2.443, 7.415], [2.486, 1.594, 8.855], [10.373, 3.237, 15.735], [8.118, 1.306, 7.304], [1.097, 10.23, 9.95], [6.418, 3.194, 13.714], [5.619, 5.34, 8.401], [3.617, 5.105, 13.209], [2.662, 0.267, 9.832], [10.522, 1.833, 20.186], [3.418, 9.474, 7.384], [9.655, 5.61, 16.682], [8.483, 7.932, 8.329], [3.06, 5.744, 15.895], [4.455, 5.193, 5.833], [5.246, 6.572, 5.471], [1.819, 4.564, 6.198], [1.146, 7.522, 13.101], [4.248, 5.209, 7.491], [9.482, 9.389, 12.882], [0.925, 3.546, 10.329], [1.349, 3.778, 13.516], [10.302, 4.276, 11.248], [0.328, 7.123, 8.794], [1.465, 6.169, 12.295], [3.906, 4.95, 14.779], [2.349, 4.175, 10.921], [0.644, 3.569, 8.702], [4.739, 2.2, 7.547], [10.146, 8.079, 6.42], [4.772, 8.794, 6.808], [7.425, 4.967, 10.506], [6.522, 4.073, 7.882], [7.016, 1.912, 6.27], [3.622, 9.763, 8.987], [6.17, 6.789, 7.929], [6.987, 1.622, 11.509], [5.922, 2.996, 6.791], [5.887, 7.631, 6.556], [7.838, 1.884, 10.134], [8.675, 8.676, 6.903], [9.255, 1.118, 10.196], [8.685, 10.321, 6.952], [3.285, 0.364, 11.298], [0.257, 4.085, 6.095], [2.465, 3.141, 6.719], [7.292, 5.051, 12.09], [2.119, 8.528, 7.237], [7.323, 1.287, 8.718], [10.026, 3.853, 7.548], [3.101, 0.407, 6.651], [5.366, 3.873, 5.531], [7.39, 2.045, 13.03], [0.922, 7.451, 7.3], [2.434, 0.061, 15.51], [5.067, 9.257, 12.994], [9.201, 5.213, 7.948], [2.215, 4.774, 12.427], [5.886, 5.264, 9.987], [3.167, 1.871, 7.399], [7.318, 8.254, 6.066], [10.063, 1.838, 22.257], [8.708, 8.841, 23.718], [3.457, 5.337, 23.728], [8.708, 5.337, 23.719], [10.076, 5.336, 22.25], [7.406, 3.585, 23.357], [10.076, 8.838, 22.249], [5.875, 1.912, 16.4], [2.54, 7.101, 17.99], [7.596, 5.012, 19.187], [2.161, 7.087, 23.358], [7.413, 7.088, 23.349], [5.494, 5.108, 15.128], [8.649, 0.101, 21.767], [6.258, 1.839, 23.786], [6.575, 0.13, 19.775], [6.36, 6.94, 19.506], [3.4, 3.58, 21.776], [10.66, 7.076, 18.432], [2.153, 0.089, 23.365], [0.424, 0.419, 18.149], [5.252, 5.347, 20.236], [8.246, 7.335, 18.757], [7.688, 4.077, 15.814], [1.153, 7.576, 16.514], [1.005, 1.838, 23.787], [5.928, 3.585, 21.973], [9.272, 1.549, 18.437], [1.319, 3.49, 19.379], [4.823, 5.338, 22.255], [0.68, 3.585, 21.974], [6.268, 5.343, 23.777], [7.118, 0.805, 14.059], [6.518, 9.506, 15.637], [3.412, 7.09, 21.773], [5.927, 0.092, 21.973], [4.811, 1.839, 22.264], [5.852, 8.775, 20.167], [1.418, 0.136, 19.846], [2.082, 3.651, 17.463], [6.269, 8.836, 23.779], [9.937, 3.579, 18.385], [5.938, 7.089, 21.961], [5.418, 0.138, 18.227], [7.406, 0.09, 23.356], [8.358, -0.361, 18.926], [4.823, 8.839, 22.257], [7.232, 5.364, 13.931], [3.449, 1.84, 23.746], [1.672, 7.232, 19.846], [8.65, 3.578, 21.768], [3.668, 5.456, 17.878], [1.016, 5.341, 23.781], [5.267, 6.619, 17.975], [3.457, 8.84, 23.729], [2.574, 1.793, 19.347], [0.679, 0.092, 21.974], [3.398, 0.101, 21.778], [1.8, 2.784, 15.626], [5.185, 1.824, 20.152], [2.155, 3.585, 23.364], [8.7, 1.839, 23.736], [2.989, 1.197, 16.587], [0.69, 7.088, 21.964], [0.923, 0.791, 15.396], [8.663, 7.09, 21.764], [4.304, 1.704, 18.034], [6.231, 3.591, 19.789], [2.508, 8.992, 19.8], [1.015, 8.835, 23.78], [3.78, 3.362, 15.193], [4.933, 3.662, 18.205], [5.924, 3.331, 15.411], [9.439, 8.698, 18.609], [10.077, 3.809, 12.9], [9.938, -0.147, 15.885], [6.992, 0.653, 15.854], [6.68, 9.121, 13.788], [8.649, 0.939, 16.53], [7.951, 9.349, 12.35], [2.457, 5.187, 19.591], [3.42, 9.898, 12.721], [9.318, 9.6, 14.47], [0.99, 2.068, 11.002], [10.084, 8.881, 16.904], [10.466, 8.896, 20.118], [2.3, 9.11, 16.122], [9.301, 4.99, 14.106], [0.906, 7.115, 14.665], [8.919, 2.539, 13.093], [9.334, 5.558, 18.609], [7.552, 2.078, 19.345], [7.006, 7.27, 14.029], [3.197, 0.381, 14.168]]}, "run_times": ["melt and quench of 2 cells with the learned potential PET-MAD, 64 runs (166 atoms): 2,433 to 7,485 s each on 4 vCPUs (AMD EPYC, Intel Xeon).", "r²SCAN relaxation, 128 runs (166 atoms): 93 to 1,123 s each on 16 vCPUs (AMD EPYC, Intel Xeon).", "HSE06 single point, 4 runs (166 atoms): 483 to 681 s each on 16 vCPUs (AMD EPYC)."]}